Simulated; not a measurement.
{"formula": "Ba3In2P4", "space_group": "Pnnm", "property": "dielectric response", "method": {"name": "r²SCAN perturbation theory for the field, and r²SCAN+rVV10 finite displacements for the vibrations, at 0 K", "program": "dft", "known_error": "In our tests against measurements, in r²SCAN, electronic permittivities of main-group and closed-shell compounds were typically 4% too high (65 crystals), and static ones under 20 were 4% off (85, mostly measured at room temperature)."}, "notes": ["In our tests on crystals that have gaps under 1.5 eV and no Pb or Bi, the electronic permittivity was up to 40% off.", "The indices and the reflectance, at normal incidence, hold well below the gap and above the vibrations, and the polarisability is by Clausius and Mossotti's relation. A single permittivity is a mean over directions, and the single index and the reflectance follow from the mean electronic permittivity. The principal indices are listed lowest first, and the birefringence is their spread.", "Tensors have x along a and y in the plane of a and b, and a Born tensor is that of the atom at its site's listed position, with a row for each direction of the field. An element's sites are numbered in the structure's order.", "The listed frequencies are harmonic, at Γ and transverse, with each degenerate set given once. Stability away from Γ wasn't calculated."], "caution": "Some of these results are doubtful; see the notes after them.", "structure": {"cell": {"a": 7.395, "b": 16.759, "c": 4.386}, "sites": [["Ba", "2a", 0, 0, 0], ["Ba", "4g", 0.3101, 0.2028, 0], ["In", "4g", 0.1268, 0.4179, 0], ["P", "4g", 0.2221, 0.5664, 0], ["P", "4g", 0.2604, 0.8399, 0]], "relaxed_in": "r²SCAN+rVV10", "starting_structure": "a guess, made by putting other elements into another crystal's structure, and relaxing or resizing it with learned potentials"}, "values": {"static_permittivity": 15.7, "electronic_permittivity": 8.78, "ionic_permittivity": 6.94, "refractive_index": 2.96, "principal_refractive_indices": [2.824, 2.98, 3.078], "birefringence": 0.255, "reflectance_below_the_gap": 0.245, "electronic_polarisability_Å3_per_formula_unit": 46.8, "static_permittivity_tensor": [[15.4, 0, 0], [0, 15.7, 0], [0, 0, 16.0]], "electronic_permittivity_tensor": [[7.97, 0, 0], [0, 8.88, 0], [0, 0, 9.48]], "born_charges_e": [{"site": "Ba1", "mean": 2.52, "tensor": [[3.79, -0.06, 0], [0.06, 1.55, 0], [0, 0, 2.22]]}, {"site": "Ba2", "mean": 2.61, "tensor": [[1.99, -0.68, 0], [-0.45, 3.53, 0], [0, 0, 2.32]]}, {"site": "In", "mean": 2.33, "tensor": [[2.0, -0.25, 0], [-0.32, 2.22, 0], [0, 0, 2.79]]}, {"site": "P1", "mean": -3.05, "tensor": [[-3.23, -0.02, 0], [0.37, -3.4, 0], [0, 0, -2.52]]}, {"site": "P2", "mean": -3.16, "tensor": [[-2.65, -0.22, 0], [-0.08, -3.12, 0], [0, 0, -3.71]]}], "infrared_active_frequencies_cm-1": [36, 56, 77, 79, 80, 86, 90, 93, 95, 117, 132, 134, 176, 186, 187, 234, 234, 244, 264, 267, 288, 314], "permittivity_that_each_adds": [0.0, 0.2, 0.0, 0.07, 0.01, 0.04, 0.01, 0.01, 0.0, 0.18, 0.78, 0.52, 1.09, 0.23, 0.74, 1.09, 1.05, 0.35, 0.03, 0.28, 0.26, 0.02], "other_optical_frequencies_cm-1": [46, 50, 52, 64, 77, 77, 78, 79, 81, 86, 97, 108, 109, 124, 127, 175, 175, 176, 186, 188, 234, 235, 236, 245, 265, 292, 295, 295, 299], "highest_polar_longitudinal_frequency_cm-1": 317}, "ground_state": {"method": "r²SCAN+rVV10", "program": "dft", "energy_above_hull_meV_per_atom": 11, "magnetic_order": "none"}, "notes_on_the_results": {"notes": ["The least direct gap is only 0.79 eV in r²SCAN+rVV10, whose gaps are usually too narrow, so the electronic permittivity and the figures that grow with it may be too large. In our tests r²SCAN's ε∞ was 7% above measurement in GaAs, but 29% in Cu₂O, whose band edge has d states.", "Of the 6.94 that the ions add to the mean permittivity, 1.09 comes from the vibration at 234 cm⁻¹ (kinetic energy 90% P), 1.09 from that at 176 cm⁻¹ (89% P) and 1.05 from that at 234 cm⁻¹ (82% P and 17% In). The lowest vibration that adds 0.1 or more is at 56 cm⁻¹ (78% Ba and 16% In), and adds 0.20. The polar vibrations' mean frequency, weighted by what each adds and taken over inverse squares, is 155 cm⁻¹.", "The lowest optical vibration's kinetic energy is 43% In, 39% Ba and 18% P, and the highest one's 86% P and 12% In.", "The structure's symmetry forbids piezoelectricity.", "The remaining notes are on the crystal's structure and ground state.", "The crystal lies 11 meV per atom above another structure of this formula, one from the Materials Project in space group C2/c.", "At its size, the gap in r²SCAN+rVV10 is typically 20 to 40% too narrow, by our tests, and can be under half the real one."]}, "run_times": {"this_property": ["r²SCAN+rVV10 finite-difference Γ-point phonons with their ground state (18 atoms, 80 k-points): 3.4 min on 16 vCPUs (Intel Xeon).", "r²SCAN DFPT permittivity and Born charges with their ground state (18 atoms, 80 k-points, further k-points of its own for the field's response): 65 s on 16 vCPUs (AMD EPYC).", "Together these used 72 vCPU-minutes."]}}